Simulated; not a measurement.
{"title": "Diffusion of Pd through HfN, by Hf vacancies", "series": ["Guests in HfN, on the Hf site", "Pd in conducting nitrides, on a metal's site"], "method": "Plane-wave PAW DFT in our DFT code, in a neutral periodic cell of the ideal crystal, of fixed size, at 0 K, with no zero-point energy or spin–orbit coupling. The learned potential PET-OMat-S 1.0 proposed starting structures, and gives none of the values. r²SCAN relaxed them with quicker settings: a 2×2×2 k-mesh, a smearing of 0.2 eV, coarser grids, larger cores for a host's late metals, and plane waves that fade out around 390 eV. r²SCAN's energies are single points at those structures, on a 6×6×6 mesh (interpolated from a coarser one) with that cutoff at 510 eV and a search for lower electronic and magnetic states, and are extrapolated from a smearing of 0.1 eV to none. PBEsol, RPBE and optB86b-vdW gave single points on the coarse mesh, with spin only where r²SCAN has moments and with those structures stretched to each one's own lattice, and take r²SCAN's correction for the mesh.", "search": "The potential found 6 forms and tried 59 paths between them. r²SCAN then made 7 relaxations, screened the saddles that could matter by single points, and made 2 climbing-image elastic bands, from bent starts. No saddle's vibrations were calculated. The search allows one vacancy, within 5.8 Å of the guest, and at most one host atom on a wrong site, so it leaves out clusters of vacancies. This is diffusion through the perfect lattice, while in a real film grain boundaries are often much faster.", "definitions": "The migration barrier is the highest saddle of the lowest path found on which the guest can travel without end, over the defect's lowest form. The pair has to travel as a whole, so the vacancy must also get round the guest, or leave it and come back. A binding energy is positive where the two attract. The activation energies are the highest saddle over the lone guest on its site, with and without the cost of making the vacancy, and hold at low temperature while few guests are paired. But where a vacancy costs less than the binding energy, most guests on these sites are paired in equilibrium, so the one with equilibrium vacancies counts from the pair, and equals the migration barrier. Clusters aren't allowed for. A guest that prefers another sort of site has to pay that difference too. A removed host atom goes to a reservoir at either of two limits. Each is where the host meets that pure element (hexagonal close-packed Hf; N₂ gas) or, if that comes first, where the other element's vacancies cost nothing. Each method has its own limits, which are named as in r²SCAN. These are outer bounds, which ignore antisites, the host's other compounds and any that the guest would form. A relaxation volume is by how much the defect would swell a free crystal, and directions are on the conventional cell's three axes.", "known_errors": "Against measurements, the main method's activation energies with equilibrium vacancies, taken at a pure element's chemical potential or midway between the two and not at these records' narrower limits, were 51% off on average (2.25 eV, and at worst 101% too high, for Mo in MoSi₂) for 10 cases in TiC, ZrC, NbC, NiAl, MoSi₂, TiSi₂, CoSi₂ and TiN, and 9 were too high. That misses our mark for the values. The other functionals erred alike. The cell's size and the search's limits explain a part. The rest, which wasn't tested, is probably that real samples are off stoichiometry, and diffuse by clusters of defects or along boundaries. So diffusion in a real film may be many decades faster. The barrier wasn't checked apart from the other terms. In tests, a final mesh 1.6 times as dense moved 9 barriers by 0.01 eV on average (0.4% of their size, and 0.03 eV at most), and 21 vacancies' formation energies by 0.03 eV on average (1.4% of their size, and 0.13 eV at most). Cells of twice the size moved 14 barriers by 0.09 eV on average (3.0% of their size, and 0.39 eV at most), and 12 vacancies' formation energies by 0.07 eV on average (2.3% of their size, and 0.29 eV at most). VASP in our DFT code's place moved 7 barriers by 0.01 eV on average (0.3% of their size, and 0.02 eV at most), and 4 vacancies' formation energies by 0.01 eV on average (0.3% of their size, and 0.02 eV at most). The search can miss a lower path or form. Of 53 routes that a test searched again, twice as hard and with other potentials, 4 ended with a saddle or a resting form over 0.1 eV lower, and 2 with one that much higher, by up to 23% of the barrier. Binding energies are less sure in proportion. The denser mesh moved 7 of them by 0.03 eV on average (9% of their size, and 0.06 eV at most), and the larger cells moved 10 by 0.04 eV (10%, and 0.14 eV at most).", "host": {"name": "HfN", "structure": "rock salt", "space_group": "Fm-3m (225)", "r²SCAN lattice constants, Å": [4.526, 4.526, 4.526], "r²SCAN bulk modulus, GPa": 282, "supercell": "128 sites, at least 12.8 Å from their images", "formation energy, eV per atom": {"r²SCAN": -1.88, "PBEsol": -1.88, "RPBE": -1.46, "optB86b-vdW": -1.88}, "r²SCAN mean Bader charges, e": {"Hf": 2.02, "N": -2.02}, "r²SCAN chemical potentials, in eV from the pure elements'": {"Hf-rich (where N vacancies cost nothing)": {"Hf": -0.43, "N": -3.33}, "N-rich (where Hf vacancies cost nothing)": {"Hf": -1.31, "N": -2.44}}}, "values": {"migration barrier, eV": {"r²SCAN": 3.13, "PBEsol": 3.13, "RPBE": 2.87, "optB86b-vdW": 3.08}, "vacancy's formation energy, eV": {"against pure Hf": {"r²SCAN": 1.31, "PBEsol": 2.24, "RPBE": 1.14, "optB86b-vdW": 1.97}, "Hf-rich (where N vacancies cost nothing)": {"r²SCAN": 0.89, "PBEsol": 1.9, "RPBE": 0.77, "optB86b-vdW": 1.66}, "N-rich (where Hf vacancies cost nothing)": {"r²SCAN": 0.0, "PBEsol": 0.0, "RPBE": 0.0, "optB86b-vdW": 0.0}}, "activation energy with equilibrium vacancies, eV": {"Hf-rich (where N vacancies cost nothing)": {"r²SCAN": 3.93, "PBEsol": 4.94, "RPBE": 3.52, "optB86b-vdW": 4.64}, "N-rich (where Hf vacancies cost nothing)": {"r²SCAN": 3.13, "PBEsol": 3.13, "RPBE": 2.87, "optB86b-vdW": 3.08}}, "binding energy of the lowest pair, eV": {"r²SCAN": 0.08, "PBEsol": 0.09, "RPBE": 0.11, "optB86b-vdW": 0.1}, "activation energy at a fixed concentration of vacancies, eV": {"r²SCAN": 3.04, "PBEsol": 3.04, "RPBE": 2.76, "optB86b-vdW": 2.99}, "r²SCAN binding energy of a pair 5.54 Å apart, partly with the quicker settings, eV": -0.15, "the path's highest hop that moves the guest": {"in which": "the guest moves 1.5 Å", "its top over the lowest pair, eV": {"r²SCAN": 0.27, "PBEsol": 0.33, "RPBE": 0.23, "optB86b-vdW": 0.31}}, "directions": "That barrier is for travel in all three dimensions.", "agreement": "r²SCAN, PBEsol, RPBE and optB86b-vdW put the migration barrier from 2.87 to 3.13 eV, a spread of 8% of r²SCAN's value."}, "rates": {"about": "Each is log₁₀ of a rate in s⁻¹, as ν exp(−E/kT) with that functional's energy. ν is 3.1 THz, the frequency in a sine-shaped well of the limiting hop's r²SCAN height, length and mass. That leaves out the entropy and the number of equivalent hops, which can add two or more decades, and an error of 0.1 eV is 0.75 decades at 400 °C.", "one pair's passages over the highest saddle": {"100 °C": {"r²SCAN": -29.7, "PBEsol": -29.7, "RPBE": -26.3, "optB86b-vdW": -29.1}, "400 °C": {"r²SCAN": -10.9, "PBEsol": -10.9, "RPBE": -9.0, "optB86b-vdW": -10.6}, "800 °C": {"r²SCAN": -2.2, "PBEsol": -2.2, "RPBE": -1.0, "optB86b-vdW": -2.0}}}, "the lowest form, in r²SCAN": {"form": "The guest lies off the sites, 0.85 Å from the nearest. Empty sites: Hf (0.8 Å from the guest), Hf (2.4 Å from the guest).", "guest's nearest atoms' distances, Å": {"N": [2.06, 2.06, 2.55, 2.55]}, "guest's Bader charge, e": 0.06, "guest's Bader volume, Å³": 16.6, "guest's moment, μB": 0.0, "relaxation volume, Å³": 1.9, "atoms around the guest (x y z from it, Å)": "N 0.00 1.90 -0.80; N 0.00 -0.80 1.90; N -2.39 -0.63 -0.63; N 2.39 -0.63 -0.62; Hf 2.18 1.63 -0.54; Hf 2.18 -0.55 1.63; Hf -2.18 1.64 -0.54; Hf -2.18 -0.54 1.64; N 0.00 -0.62 -2.97; N 0.00 -2.97 -0.62; Hf 0.00 1.61 -2.90; Hf 0.00 -2.90 1.61; N 2.35 1.67 1.67; N -2.36 1.67 1.67"}, "the highest saddle, in r²SCAN": {"on a hop in which": "an atom of Hf moves 3.0 Å", "that atom's nearest atoms' distances, Å": {"N": [1.97, 2.07, 2.09, 2.52]}, "guest's nearest atoms' distances, Å": {"N": [2.14, 2.15, 2.36, 2.51], "Hf": [2.7]}, "guest's Bader charge, e": -0.06, "guest's Bader volume, Å³": 15.0, "guest's moment, μB": 0.0, "relaxation volume, Å³": 5.7, "atoms around the guest (x y z from it, Å)": "N 0.44 0.13 -2.09; N -2.09 0.13 0.46; N 0.40 -2.28 0.43; N 0.56 2.40 0.47; Hf -1.91 0.13 -1.90; Hf 1.70 0.80 2.05; N 2.76 0.18 0.36; Hf 0.38 -2.12 -1.85; Hf -1.86 -2.13 0.40; N 0.17 -0.09 2.92; Hf -1.74 2.34 0.47; Hf 0.40 2.35 -1.86; Hf 2.65 0.12 -1.88; Hf -1.90 0.15 2.66; Hf 2.61 -2.09 0.44; N -1.88 -2.13 -1.88; Hf 0.38 -2.19 2.66"}, "path": {"about": "Energies here are r²SCAN's with the quicker settings, over form A, which is the lowest with the final ones. These hops can be repeated without end, and each round advances the guest by 1.6 Å along [1 0 1] on average.", "forms": {"A": {"energy, eV": 0.0, "form": "The guest lies off the sites, 0.85 Å from the nearest. Empty sites: Hf (0.8 Å from the guest), Hf (2.4 Å from the guest)."}}, "hops": [{"from": "A", "to": "A", "in which": "an atom of Hf moves 3.0 Å", "top, eV": 3.15}, {"from": "A", "to": "A", "in which": "the guest moves 1.5 Å", "top, eV": 0.27}]}, "run_times": ["r²SCAN relaxation of the perfect supercell, in our DFT code (128 atoms): 129 s on 16 vCPUs (AMD EPYC).", "r²SCAN single points at the full cutoff, on the fine mesh with a search for lower electronic states, and on the coarse mesh, in our DFT code (128 atoms): 49 s on one H100.", "single points in PBEsol, RPBE, optB86b-vdW, in our DFT code, 4 runs (127 to 128 atoms): 206 to 2,219 s each on 8 vCPUs (AMD EPYC, AMD EPYC 9755, Intel Xeon).", "relaxations of a reference crystal or molecule in each functional, in our DFT code, 8 runs (1 to 2 atoms): 8 to 22 s each on 8 vCPUs (AMD EPYC, Intel Xeon).", "a search for forms and paths with the learned potential PET-OMat-S 1.0, which only proposes structures (127 atoms): 896 s on 8 vCPUs (AMD EPYC).", "a stretch of the search for the lowest path, which is many r²SCAN relaxations and elastic bands, in our DFT code, 2 runs (127 atoms): 678 to 6,070 s each on 16 vCPUs (AMD EPYC, Intel Xeon).", "r²SCAN single points at the full cutoff, on the fine mesh with a search for lower electronic states, and on the coarse mesh, in our DFT code, 6 runs (127 to 128 atoms): 713 to 2,333 s each on 32 vCPUs (AMD EPYC, Intel Xeon).", "a search for single sites' forms with the learned potential PET-OMat-S 1.0, which only proposes structures, 2 runs (127 to 128 atoms): 84 to 274 s each on 4 vCPUs (Intel Xeon).", "r²SCAN relaxations of one site, in our DFT code, 2 runs (127 to 128 atoms): 121 to 1,024 s each on 8 vCPUs (AMD EPYC, Intel Xeon)."]}